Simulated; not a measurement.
{"property": "binding of a point defect to a dislocation", "host": "InP", "host_structure": "zinc-blende", "dislocation": "perfect screw dislocation", "burgers_vector": "1/2⟨110⟩, 4.18 Å long", "line": "⟨110⟩", "form": "glide set, reconstructed with a double period, which in r²SCAN lies 0.01 eV/Å above the lowest form found", "defect": "Cr in place of In", "series": ["Substitutes for In, and its vacancy, at the perfect screw dislocation (glide set) in InP, by defect", "Cr in place of In at the dislocations of InP, by dislocation"], "definition": "The defect's energy in the perfect crystal less that at its best place found at the core, each over the same cell without it, so that a positive value means attraction. The defect is defined by the atoms added and removed, and may take any shape. The main value has the Fermi level at the middle of each method's own gap, and on each side the charge that HSE06 makes stable there, among those found. The cores' own bands keep their filling.", "cell": "A periodic cell of 576 atoms, 16.7 Å long along the line, has two straight dislocations of opposite sign. Each lies 20 Å from the nearest other, and the cell was strained to cancel its mean stress, except along the line. They were begun undissociated, and the cell is too small for widely split partials. One dislocation takes the defect.", "method": "Plane-wave PAW DFT in our DFT code, at 0 K, with no vibrations or spin–orbit coupling. Every run has a cutoff of 330 eV (the middle of its fade, and below the program's default for many elements) and Gaussian smearing of 0.01 eV. r²SCAN relaxed the structures, at its own lattice. The values in HSE06 and a dielectric-dependent r²SCAN hybrid (10.3% exact exchange, which is 1/ε∞ in r²SCAN) are single points on those. Each supercell's energy follows our DFT code's search for lower electronic states, magnetic ones included. The reference is a perfect supercell of 576 atoms with the same length along the line. Forces are under 0.02 eV/Å, at the k-point (¼, ¼, ¼). Charged cells have Kumagai and Oba's correction, with r²SCAN's static permittivity (a mean of 12.7), and the two cells are aligned by the potential at the atoms farthest from the cores. A charge counts only where our own test finds its carriers bound to the defect, and not spread through the cell or along a core. A carrier that only a hybrid's own relaxation would trap is missed.", "search": "At the core the learned potential PET-OMat made 64 relaxations, from unlike sites and from random leaps. At each charge of the main search another learned potential relaxed 44 starts. DFT relaxed 19 structures: the lowest of those and some sites picked for their strain or bonding, and at other charges its own lowest and some with a bond opened. The perfect crystal was searched likewise, with 4 in DFT.", "known_errors": "This kind of calculation missed its small check against measurements. In Si, r²SCAN binds neutral O 44% and neutral B 90% more strongly than measured, and neutral Au 53% more weakly, though measurements average over sites. A weaker check of sites, mostly against images of nitride alloys, passed with 9 of 10: in eight cases in GaN, AlN and diamond (four from one experiment) r²SCAN puts the solute on the observed side of the core, as its size alone would, and in GaN it picks the dislocation that gathers more Al, but not the one that gathers more Mg. Binding energies in other hosts, and the charge levels, are unchecked. In 15 repeats, a cell with 1.8 times the atoms changed r²SCAN's binding by 0.025 eV (3%) on average, and by up to 0.08 eV (20%) for a charged dopant in GaAs. In 5, a longer line changed it by 0.016 eV (1%) on average. In 29 random cases, two searches from different seeds, one twice as wide and neither with exchanges of atoms, gave main values within 0.05 eV in 25. For a vacancy and an interstitial in SiC they differed by 0.6 and 0.7 eV (19 and 66%). In 6 cases the energy at some charge differed by over 0.1 eV, so the other charges and the levels are less sure. On 67 bindings in 14 semiconductors, r²SCAN in VASP differed by 0.024 eV (2%) on average, and at most by 0.18 eV (43%), for Cu in InP. That leaves out five in which VASP ended in another spin state, and those in which it gave no value. In 58 tests of r²SCAN, PBEsol and RPBE on small cells, these settings gave forces within 0.5% of those at 600 eV with the default cores.", "doubts": ["Some of these results are doubtful; see the notes after them."], "charge": {"at_the_core": 1, "in_the_perfect_crystal": 0}, "binding_energy_eV": {"r²SCAN": 0.39, "HSE06": 0.97, "dielectric-dependent r²SCAN hybrid": 0.67}, "agreement": "All find attraction. They span 0.58 eV, or 86% of their mean size.", "by_charge": {"+2": {"r²SCAN at the core": "4 P at 2.42–2.47 Å, 3.0 μB, but not stable while the clean core is neutral, so the core itself may hold these carriers", "r²SCAN in the perfect crystal": "not calculated"}, "+1": {"r²SCAN at the core": "4 P at 2.46–2.59 Å, 4.0 μB", "r²SCAN in the perfect crystal": "4 P at 2.34 Å, 2.0 μB", "binding_eV": {"r²SCAN": 0.58, "HSE06": 1.43}}, "0": {"r²SCAN at the core": "4 P at 2.43–2.48 Å, 3.0 μB", "r²SCAN in the perfect crystal": "4 P at 2.39–2.41 Å, 3.0 μB", "binding_eV": {"r²SCAN": 0.49, "HSE06": 0.61}}, "−1": {"r²SCAN at the core": "4 P at 2.45–2.55 Å, 4.0 μB", "r²SCAN in the perfect crystal": "4 P at 2.41–2.45 Å, 4.0 μB", "binding_eV": {"r²SCAN": 0.78, "HSE06": 0.86}}, "−2": {"r²SCAN at the core": "not calculated", "r²SCAN in the perfect crystal": "4 P at 2.43 Å, 5.0 μB, and metastable, as freeing carriers to a band gains 0.40 eV"}}, "charge_levels": {"about": "Transitions between the charges that count, in eV above the perfect crystal's valence edge, so with no shallow, hydrogen-like ones. HSE06 has only the charges that r²SCAN makes stable, or nearly so, in or near its gap, at the core or in the crystal. The core's are given only within the window in which the clean core stays neutral, as judged by the clean array's bands and by opening a bond to trap two carriers.", "r²SCAN": {"crystal's_gap": 1.03, "in_the_perfect_crystal": {"+1/0": 0.33, "0/−1": 0.84}, "window": [0.25, 0.93], "at_the_core": {"+1/0": 0.42, "0/−1": 0.55}, "binding_eV_with_the_Fermi_level_at_the_window's_ends": [0.58, 0.78]}, "HSE06": {"crystal's_gap": 1.36, "in_the_perfect_crystal": {"+1/0": 0.22, "0/−1": 0.8}, "window": [0.55, 1.25], "at_the_core": {"+1/−1": 0.79}, "binding_eV_with_the_Fermi_level_at_the_window's_ends": [1.1, 0.86]}}, "by_place": {"about": "r²SCAN's binding at each unlike place that it relaxed, with the charge 0 there and in the perfect crystal.", "columns": ["x from the core's middle (Å)", "y", "the clean site's volume (% over the crystal's)", "nearest atoms", "binding (eV)"], "rows": [[2.5, 0.7, 5.9, "4 P at 2.43–2.48 Å", 0.49], [0.2, -2.6, 6.1, "4 P at 2.43–2.48 Å", 0.47], [-4.7, 0.9, -0.1, "4 P at 2.38–2.42 Å", 0.42], [-4.8, 0.9, -2.7, "4 P at 2.36–2.41 Å", 0.4], [2.6, 0.7, 5.9, "4 P at 2.45–2.56 Å, with 5 μB, for 3 in the crystal", 0.13], [-1.4, 0.9, 11.0, "3 P at 2.35–2.39 Å", 0.07], [10.0, -9.5, 0.1, "4 P at 2.39–2.40 Å", 0.01, "between the dislocations"]]}, "structures_in_r²SCAN": {"about": "Of the main states. Atoms are given in Å from the guest, with z along the line, and at the core y normal to {111}. The crystal's nearest neighbours are 2.56 Å apart. A Löwdin charge depends on its basis, and suits only a comparison of the two places.", "clean_core": {"period_ang": 8.35, "in_8.35_ang_of_line": {"rings_of_3_4_5_or_7_atoms": {"5": 4, "7": 8}, "atoms_without_their_four_usual_neighbours": {"In bonded to 1 In and 3 P": 2, "P bonded to 3 In and 1 P": 2}}, "shortest_and_longest_bonds_ang": {"In–P": [2.52, 2.69], "P–P": [2.26, 2.26], "In–In": [2.95, 2.95]}, "least_and_greatest_bond_angle_deg": [90, 128]}, "at_the_core": {"ang_from_the_core's_middle": 2.6, "clean_site's_Voronoi_volume_percent_over_the_crystal's": 5.9, "clean_site's_neighbours": {"P": 4}, "electron's_potential_energy_at_the_clean_site_over_the_far_atoms'_eV": -0.22, "nearest_atoms": "4 P at 2.46–2.59 Å", "ang_off_its_site": 0.05, "host_atoms_that_moved_over_0.3_bonds": 2, "Lowdin_charge_e": 0.86, "moment_added_to_the_cell_muB": 4.0, "guest's_Hirshfeld_moment_muB": 3.7, "charge_correction_eV": 0.06, "atoms": ["Cr 0.00 0.00 0.00", "P 1.33 -0.98 -1.82", "P 1.13 -0.71 2.07", "P -0.19 2.32 0.91", "P -2.00 -0.90 -1.37", "In -1.29 3.37 -1.10", "In 0.24 -0.03 -3.89", "In 1.31 -3.27 1.81", "In 2.21 3.31 0.70", "In 3.67 -0.03 -1.81", "P -0.07 2.49 -3.30", "In -4.07 0.28 -0.64", "In -2.26 -3.42 -0.72", "In 3.58 0.02 2.33", "P -2.10 -1.01 -3.60", "In 0.21 0.06 4.38", "In 1.40 -3.47 -2.34", "P -1.13 -4.08 1.53", "P 3.53 2.52 -1.42"]}, "in_the_perfect_crystal": {"nearest_atoms": "4 P at 2.39–2.41 Å", "ang_off_its_site": 0.08, "host_atoms_that_moved_over_0.3_bonds": 0, "Lowdin_charge_e": 0.93, "moment_added_to_the_cell_muB": 3.0, "guest's_Hirshfeld_moment_muB": 2.98, "relaxation_volume_from_the_cell's_pressure_ang3": -12.3, "atoms": ["Cr 0.00 0.00 0.00", "P 1.03 -0.73 -2.03", "P -0.07 2.38 -0.12", "P -2.27 -0.73 -0.11", "P 1.12 -0.81 1.97", "In 3.55 0.01 2.04", "In 3.50 0.03 -2.11", "In 1.14 -3.32 -2.11", "In -1.23 3.37 1.98", "In 2.32 3.37 -0.07", "In -3.59 0.03 1.98", "In -2.41 -3.32 -0.06", "In 1.17 -3.36 2.04", "In -0.03 0.01 4.11", "In -3.63 0.03 -2.15", "In -0.06 0.04 -4.22", "In -1.25 3.41 -2.16"]}}, "notes_on_the_results": {"doubts": ["Atoms over two bonds from the defect moved by up to 1.0 Å, so the core has shifted or been rebuilt, and the value holds for one defect in each 17 Å of line."]}, "run_times": ["r²SCAN relaxation of the host alone in the dipole's cell, with a search for lower electronic states, in our DFT code (576 atoms): 54 s on one H200.", "a search of a defect's sites and shapes, with the learned potential PET-OMat, 2 runs (576 atoms): 186 to 223 s each on 16 vCPUs (AMD EPYC, AMD EPYC 9755).", "r²SCAN relaxation of the defect in the dipole's cell, with a search for lower electronic states, in our DFT code, 19 runs (576 atoms): 92 to 216 s each on one H100.", "relaxations with a learned potential, and not DFT, 8 runs (576 atoms): 2 to 9 s each on one shared H100.", "r²SCAN relaxation of the host after the guest has left, in the dipole's cell, with a search for lower electronic states, in our DFT code, 2 runs (576 atoms): 69 to 73 s each on one H100.", "HSE06 single point of the defect in the dipole's cell, with a search for lower electronic states, in our DFT code, 5 runs (576 atoms): 332 to 581 s each on one H100.", "HSE06 single point of the host alone in the dipole's cell, with a search for lower electronic states, in our DFT code (576 atoms): 109 s on one H200.", "r²SCAN relaxation of carriers that the clean core traps, in the dipole's cell, with a search for lower electronic states, in our DFT code, 3 runs (576 atoms): 59 to 450 s each on one H200.", "r²SCAN relaxation of carriers that the clean core traps, in the dipole's cell, with a search for lower electronic states, in our DFT code (576 atoms): 65 s on one H100.", "HSE06 single point of carriers that the clean core traps, in the dipole's cell, with a search for lower electronic states, in our DFT code, 2 runs (576 atoms): 107 to 114 s each on one H200.", "dielectric-dependent r²SCAN hybrid single point of the defect in the dipole's cell, with a search for lower electronic states, in our DFT code (576 atoms): 530 s on one H100.", "dielectric-dependent r²SCAN hybrid single point of the host alone in the dipole's cell, with a search for lower electronic states, in our DFT code (576 atoms): 151 s on one H100.", "r²SCAN relaxation of the host alone in the perfect supercell, with a search for lower electronic states, in our DFT code (576 atoms): 46 s on one H100.", "r²SCAN relaxation of the defect in the perfect supercell, with a search for lower electronic states, in our DFT code, 4 runs (576 atoms): 89 to 228 s each on one H100.", "HSE06 single point of the defect in the perfect supercell, with a search for lower electronic states, in our DFT code, 3 runs (576 atoms): 152 to 721 s each on one H100.", "HSE06 single point of the host alone in the perfect supercell, with a search for lower electronic states, in our DFT code (576 atoms): 111 s on one H200.", "dielectric-dependent r²SCAN hybrid single point of the defect in the perfect supercell, with a search for lower electronic states, in our DFT code (576 atoms): 572 s on one H100.", "dielectric-dependent r²SCAN hybrid single point of the host alone in the perfect supercell, with a search for lower electronic states, in our DFT code (576 atoms): 148 s on one H200."]}